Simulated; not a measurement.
{"formula": "ZrAg2", "space_group": "I4/mmm", "property": "surface energy and work function", "of": {"face": "(1 0 1)", "terminations": ["Zr, with Ag at 1.08 Å beneath it as cut", "Ag, with Ag at 1.14 Å beneath it as cut"]}, "method": {"name": "r²SCAN on a slab", "program": "dft", "known_error": "In our r²SCAN tests on four faces of Fe and Ni, work functions were 0.25 to 1.0 eV too low, and Fe's mean surface energy matched measurement; other magnets' are untested."}, "notes": ["The slab was started in the crystal's magnetic order, and no other was tried at the face.", "The surface stress is rough: in our test on one face of a metal, it went from 0.8 to 1.9 N/m with the mesh and the thickness.", "The moments are sizes, for each element's outermost atoms, however deep those lie. Each is within a sphere whose radius is about 0.4 of its atom's shortest bond, so a change in that bond at the face changes the value by that alone.", "The cut breaks 29.1 Zr–Ag (2.95 to 2.97 Å), 11.6 Ag–Ag (2.87 Å) and 5.8 Zr–Zr (3.54 Å) bonds per nm², for the two new faces together.", "The slab's two sides differ, so its energy and stress are their means, and any pair of numbers is in the order of the terminations.", "The slab is bare and stoichiometric. A learned potential (PET-OMat) chose its cut and starting positions, from which r²SCAN relaxed it, with its middle held. A reconstruction may have been missed, and no other thickness was tried.", "The remaining notes are on the crystal's structure and ground state.", "A real form can lie above another if it is made at high pressure or temperature. DFT can also misrank two forms, as r²SCAN puts rutile above anatase, and hcp Co above bcc.", "r²SCAN can give a metal moments that are too large, or that the real one lacks, and can choose the wrong order."], "caution": "The crystal's structure or ground state is in some doubt; see the notes after the results.", "values": {"mean_surface_energy_J_per_m2": 1.69, "work_function_eV": [3.5, 4.01], "mean_tensile_surface_stress_averaged_over_directions_N_per_m": 1.3, "outer_atoms_move_out_from_slab_middle_A": [{"Zr": -0.22}, {"Ag": -0.07}], "moment_within_spheres_of_topmost_atoms_μB": [{"Zr": 0.72}, {"Zr": 0.27}], "their_moment_within_spheres_in_the_crystal_μB": [{"Zr": 0.37}, {"Zr": 0.37}]}, "structure": {"cell": {"a": 3.537, "c": 9.062}, "sites": [["Zr", "2a", 0, 0, 0], ["Ag", "4e", 0, 0, 0.3276]], "relaxed_in": "r²SCAN", "starting_structure": "a calculated one from the Materials Project", "slab": {"atoms": 24, "thickness_A": 13.2, "surface_cell": {"a": 3.54, "b": 9.73, "gamma": 90.0}}}, "ground_state": {"method": "r²SCAN", "program": "dft", "energy_above_hull_meV_per_atom": 37, "magnetic_order": "antiferromagnetic"}, "notes_on_the_results": {"notes": ["Another cut of this face gives 1.69 J/m².", "The remaining notes are on the crystal's structure and ground state.", "Another structure of this formula, one from Alexandria in space group P6/mmm, lies 17 meV per atom below the crystal."]}, "run_times": {"this_property": ["The learned potential PET-OMat, first guess at the structure, which DFT may not use (6 atoms): 12 s on 4 vCPUs (AMD EPYC).", "The learned potential PET-OMat, screening and relaxations of candidate slabs, 3 runs (at most 96 atoms): from 17 s (1 face) to 3.9 min (12 faces) on 16 vCPUs, summing to 5.0 min.", "r²SCAN relaxation in a fixed cell, 4 runs (spin-polarised, cell with vacuum): from 22 s (12 atoms, 121 k-points, 4 steps) to 7.6 min (48 atoms, 22 k-points, 5 steps) on 16 vCPUs (AMD EPYC), summing to 9.8 min.", "r²SCAN single point, 8 runs (spin-polarised): from 14 s (6 atoms, 2,048 k-points) to 5.2 min (48 atoms, 48 k-points, cell with vacuum) on 16 vCPUs (AMD EPYC), summing to 10 min.", "Together these used 6.8 vCPU-hours.", "These runs were for 4 cuts of its faces together."]}}